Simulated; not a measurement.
{"molecule": "WCl5(NHtBu)", "what": "The cross section and rate for the ionisation of (tert-butylamido)pentachlorotungsten by electrons, with its polarisability, in the gas", "formula": "C4H10Cl5NW", "ligands": {"NHtBu": "tert-butylamido"}, "about": "Each species is calculated as one molecule in vacuum, in its lowest form found. Molecules are chosen to fill series, and some have never been made.", "series": ["The ions of WCl5X, in the gas"], "method": {"structure": "The lowest form found of the neutral, a singlet, from starts that the learned potential OrbMol-v2 proposed. It was relaxed in ωB97X-D3(BJ), in PySCF.", "cross_section": "The binary-encounter-Bethe (BEB) model of Kim and Rudd (Phys. Rev. A 50, 3954), a formula with no fitted constant, on the binding and kinetic energies of Hartree–Fock orbitals from PySCF 2.15.1. Those are in def2-TZVP. The level with the largest share (88%) of the orbital that ωB97X-D3(BJ)'s ion lacks is moved to ωB97M-V's vertical ionisation energy, as is any that lies above that, and the others keep Hartree–Fock's energies, which are often too deep. The rates depend strongly on those levels, so they're rougher than the peak. It's the total over all the ions that a collision gives, but leaves out excitation followed by autoionisation. Orbitals of like energies are listed together. Atoms beyond Ne have that basis uncontracted, and SBKJC core potentials, after Huo and Kim (Chem. Phys. Lett. 319, 576). Ionisation from those cores is left out.", "on_G₀W₀'s_levels": "The same sum, on ωB97X-D3(BJ)'s orbitals in that basis, with their binding energies from PySCF's G₀W₀ (density-fitted, by analytic continuation), and with no level moved. Each estimates a band of the photoelectron spectrum, without spin–orbit coupling, though beyond about 20 eV a real band often breaks up into satellites. Levels that DFT puts deeper than 40 eV only keep DFT's energies, and are marked so. A level's make-up is Löwdin's, in the free atoms' orbitals.", "dipole_and_polarisability": "ωB97M-V without its VV10 term, in PySCF, with all electrons in x2c-TZVPPall and diffuse functions. The polarisability is the electronic part alone, from the dipole in small static fields."}, "checks_against_measurements": ["On 1 measured peak cross section of a transition metal's compound, BEB on Hartree–Fock's levels is off by 0.30 Å² (2.0%), but that is too few to judge. BEB on G₀W₀'s levels is off by 9.7%.", "The rates, and the cross sections away from the peak, aren't checked.", "On 23 measured first photoelectron bands of transition metals' compounds (mostly closed shells), G₀W₀ is off by a mean of 0.25 eV (2.6%) and at most 0.7 eV, which passes the limit of 5% that was set beforehand. Their deeper levels aren't checked.", "On 16 measured polarisabilities (of hydrides, halides, three metallocenes and OsO4), ωB97M-V is off by a mean of 0.31 Å³ (3.6%), which passes the limit of 6% that was set beforehand, as do its trends. It had no case like this one, so this counts as unchecked."], "vertical_ionisation_energy_eV": {"ωB97M-V": 9.81, "PBE0-D3(BJ)": 9.49, "r²SCAN-D4": 9.26, "B2GP-PLYP-D3(BJ)": 9.75}, "Hartree–Fock_orbitals_[binding_eV,kinetic_eV,electrons]": [[11.1, 36.0, 2, "moved to the ionisation energy"], [11.8, 26.8, 6], [12.4, 26.4, 6], [12.8, 26.5, 2], [13.4, 32.5, 2], [14.0, 28.8, 4], [14.3, 27.8, 4], [14.8, 25.9, 6], [15.2, 29.7, 2], [15.5, 23.4, 2], [15.5, 28.8, 2], [16.1, 26.4, 4], [16.8, 26.8, 4], [17.5, 27.2, 2], [18.4, 31.0, 2], [19.4, 36.1, 2], [21.8, 37.9, 2], [26.3, 34.8, 4], [29.0, 31.9, 2], [29.3, 21.5, 2], [29.4, 16.4, 4], [29.9, 18.6, 2], [30.6, 15.0, 2], [33.8, 45.7, 2], [59.3, 50.6, 6], [100.1, 37.2, 2], [306.4, 435.9, 8], [425.4, 601.9, 2]], "BEB_cross_section_Å²": {"10 eV": 0.0236, "12 eV": 0.347, "15 eV": 2.82, "20 eV": 9.8, "30 eV": 20.0, "50 eV": 28.7, "70 eV": 30.6, "100 eV": 29.8, "200 eV": 23.6, "500 eV": 13.8, "1000 eV": 8.36}, "its_peak": {"eV": 75, "Å²": 30.6}, "BEB_rate_coefficient_for_Maxwellian_electrons_m³_per_s": {"kT = 2 eV": {"value": 4.3e-16, "with_the_methods'_highest_and_lowest_ionisation_energies": [4.3e-16, 4.8e-16]}, "kT = 3 eV": {"value": 4.3e-15, "with_the_methods'_highest_and_lowest_ionisation_energies": [4.3e-15, 4.6e-15]}, "kT = 5 eV": {"value": 3.4e-14, "with_the_methods'_highest_and_lowest_ionisation_energies": [3.4e-14, 3.4e-14]}, "kT = 10 eV": {"value": 2e-13, "with_the_methods'_highest_and_lowest_ionisation_energies": [2e-13, 2e-13]}}, "on_G₀W₀'s_levels": {"G₀W₀_levels_[binding_eV,kinetic_eV,electrons,make-up]": [[10.1, 35.4, 2, "62% Cl 3p, 26% N 2p"], [10.6, 29.9, 2, "79% Cl 3p"], [10.7, 26.5, 4, "98% Cl 3p"], [11.1, 28.6, 2, "86% Cl 3p"], [11.3, 25.9, 4, "96% Cl 3p"], [11.6, 27.1, 2, "84% Cl 3p"], [12.2, 33.8, 2, "40% C 2p, 35% Cl 3p"], [12.7, 30.3, 2, "44% C 2p, 37% Cl 3p"], [12.9, 28.4, 6, "60% Cl 3p"], [13.5, 26.7, 4, "49% Cl 3p, 21% C 2p"], [13.8, 28.6, 4, "44% C 2p, 29% H 1s"], [13.9, 24.3, 2, "57% Cl 3p, 29% W 5d"], [14.3, 27.8, 2, "65% Cl 3p, 23% W 5d"], [14.3, 29.7, 2, "41% C 2p, 26% H 1s"], [14.6, 25.8, 2, "32% C 2p, 23% Cl 3p"], [14.9, 26.2, 2, "66% Cl 3p"], [15.4, 28.4, 2, "53% C 2p, 24% H 1s"], [16.0, 27.9, 2, "60% C 2p, 23% H 1s"], [16.6, 31.9, 2, "49% C 2p"], [17.0, 35.5, 2, "38% N 2p, 22% C 2p"], [19.3, 38.7, 2, "27% N 2p, 24% H 1s"], [23.1, 35.6, 4, "47% C 2s, 31% H 1s"], [24.4, 20.1, 2, "77% Cl 3s"], [24.5, 16.4, 4, "90% Cl 3s"], [24.6, 35.0, 2, "31% Cl 3s, 26% C 2s"], [25.0, 18.2, 2, "81% Cl 3s"], [25.5, 15.2, 2, "78% Cl 3s"], [28.4, 45.7, 2, "40% N 2s, 26% C 2s"], [53.0, 50.4, 6, "98% W 5p", "DFT's"], [89.0, 37.5, 2, "97% W 5s", "DFT's"], [280.4, 435.5, 8, "99% C 1s", "DFT's"], [393.9, 601.3, 2, "100% N 1s", "DFT's"]], "BEB_cross_section_Å²": {"12 eV": 1.0, "15 eV": 5.17, "20 eV": 13.9, "30 eV": 25.6, "50 eV": 34.7, "70 eV": 36.3, "100 eV": 34.9, "200 eV": 27.2, "500 eV": 15.7, "1000 eV": 9.44}, "its_peak": {"eV": 70, "Å²": 36.3}, "BEB_rate_coefficient_for_Maxwellian_electrons_m³_per_s": {"kT = 2 eV": 7.5e-16, "kT = 3 eV": 6.9e-15, "kT = 5 eV": 4.8e-14, "kT = 10 eV": 2.6e-13}, "agreement": "Its first level, at 10.06 eV, is 3% above ωB97M-V's vertical ionisation energy. Its peak is 18% above that on Hartree–Fock's levels, and its rate at kT = 3 eV is 58% above theirs."}, "in_ωB97M-V": {"dipole_moment_D": 5.42, "mean_polarisability_Å³": 27.9}, "atoms_in_ωB97X-D3(BJ)_Å": "W 0.000 0.000 0.000; Cl -1.540 0.151 -1.661; Cl -1.344 1.382 1.265; Cl -0.970 -1.746 1.163; Cl 1.696 -0.004 1.573; Cl 1.052 -1.637 -1.248; C -0.304 3.307 -1.660; C 0.969 2.470 -1.814; C 2.195 3.373 -1.616; C 1.052 1.782 -3.181; N 1.034 1.434 -0.738; H -0.356 3.752 -0.655; H -0.291 4.120 -2.402; H -1.212 2.714 -1.820; H 2.169 3.859 -0.627; H 3.129 2.796 -1.705; H 2.212 4.163 -2.381; H 0.191 1.127 -3.362; H 1.968 1.176 -3.254; H 1.076 2.548 -3.972; H 1.913 1.538 -0.243", "run_times": ["ωB97X-D3(BJ) relaxations of a neutral species, with its vibrations, and its single points in four functionals and with spin–orbit coupling, and its ions at that structure, its Hartree–Fock orbitals and its dipole in small fields, in PySCF (21 atoms): 3,158 s on 16 vCPUs (AMD EPYC).", "ωB97X-D3(BJ) single points of a neutral and its cation, with the neutral's Hartree–Fock orbitals and G0W0 levels, in PySCF (21 atoms): 527 s on 16 vCPUs (Intel Xeon)."]}